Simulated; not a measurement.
{"formula": "ScIrZnGa", "space_group": "F-43m", "property": "plasma frequency and Fermi velocity", "method": {"name": "r²SCAN", "program": "The DFT code and BoltzTraP2 26.3.1", "known_error": "In our tests on 28 metals, its plasma frequencies missed the measured ones by 13% in the median and were mostly too high, most of all in the magnets Fe and FeSn, at 1.7 and 2.6 times the measured."}, "notes": ["BoltzTraP2 interpolated the bands from 120 irreducible k-points. The sums over the Fermi surface are at 300 K, without spin–orbit coupling. The plasma frequency is Drude's, unscreened. All electrons are taken to have one mean free path λ, which isn't calculated. Correlations that make electrons heavier are left out."], "structure": {"cell": {"a": 6.222}, "sites": [["Sc", "4a", 0, 0, 0], ["Ir", "4b", 0.5, 0.5, 0.5], ["Zn", "4c", 0.25, 0.25, 0.25], ["Ga", "4d", 0.75, 0.75, 0.75]], "relaxed_in": "r²SCAN", "starting_structure": "a calculated one from the Alexandria database"}, "values": {"plasma_frequency_eV": 5.22, "rms_fermi_velocity_1e5_m_per_s": 7.3, "resistivity_times_mean_free_path_1e-16_ohm_m2": 13.5}, "ground_state": {"method": "r²SCAN", "program": "dft", "energy_above_hull_meV_per_atom": 92, "magnetic_order": "none"}, "notes_on_the_results": {"notes": ["On their own k-mesh, these sums have 0.30 states per eV and atom at the Fermi level."]}, "run_times": {"this_property": ["r²SCAN single point with band energies, 3 runs (4 atoms, 9×9×9 k-mesh): from 8 s (bands at 56 k-points) to 16 s (bands at 320 k-points) on 4 vCPUs, summing to 32 s.", "BoltzTraP2, band interpolation and Boltzmann transport, 2 runs (4 atoms, 3 bands): 6 s (56 irreducible k-points) and 7 s (120 irreducible k-points) on 4 vCPUs (AMD EPYC).", "Together these used 3.0 vCPU-minutes."]}}